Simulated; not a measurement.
{"formula": "Ca3AgAu6Ge4", "space_group": "Imm2", "property": "electric field gradients and quadrupole couplings", "method": {"name": "r²SCAN", "program": "dft", "known_error": "These runs use's own PAW data, which differ from the ground state's."}, "notes": ["The gradients are for atoms at rest. Vzz is the tensor's principal value of largest size. A coupling is the size of eQVzz/h, for the isotope's tabulated quadrupole moment Q (Stone, IAEA, INDC(NDS)-0833, 2021). A site's number counts its element's sites in the structure's order.", "Spin–orbit coupling is left out, which can move the gradients at and beside Au. In our tests it moved some heavy elements' by next to nothing, and Bi's in Bi₂Se₃ by over half."], "caution": "Some of these results are doubtful; see the notes after them.", "structure": {"cell": {"a": 4.426, "b": 13.209, "c": 9.588}, "sites": [["Ca", "2a", 0, 0, 0], ["Ca", "4d", 0, 0.3074, 0.0024], ["Ag", "2b", 0, 0.5, 0.1961], ["Au", "2a", 0, 0, 0.5017], ["Au", "2b", 0, 0.5, 0.8125], ["Au", "4d", 0, 0.1341, 0.7388], ["Au", "4d", 0, 0.3423, 0.6178], ["Ge", "4d", 0, 0.1324, 0.2756], ["Ge", "4d", 0, 0.3203, 0.3551]], "relaxed_in": "r²SCAN", "starting_structure": "a calculated one, made by putting other elements into a structure from the Materials Project or the Crystallography Open Database and relaxing it with the learned potential PET-OMat"}, "values": {"sites": {"Ca1": {"Vzz_1e21_V_per_m2": 1.7, "asymmetry": 0.07, "isotope": "43Ca", "quadrupole_coupling_size_MHz": 1.68, "highest_NQR_line_MHz": 0.359}, "Ca2": {"Vzz_1e21_V_per_m2": 0.91, "asymmetry": 0.37, "isotope": "43Ca", "quadrupole_coupling_size_MHz": 0.896, "highest_NQR_line_MHz": 0.189}, "Ag": {"Vzz_1e21_V_per_m2": 7.4, "asymmetry": 0.83}, "Au1": {"Vzz_1e21_V_per_m2": -8.9, "asymmetry": 0.51, "Vzz_axis": "along c", "isotope": "197Au", "quadrupole_coupling_size_MHz": 118, "highest_NQR_line_MHz": 61.4}, "Au2": {"Vzz_1e21_V_per_m2": 1.26, "asymmetry": 0.14, "Vzz_axis": "along c", "isotope": "197Au", "quadrupole_coupling_size_MHz": 16.6, "highest_NQR_line_MHz": 8.34}, "Au3": {"Vzz_1e21_V_per_m2": 31.0, "asymmetry": 0.31, "Vzz_axis": "at 83° to its shortest bond (to Ge)", "isotope": "197Au", "quadrupole_coupling_size_MHz": 409, "highest_NQR_line_MHz": 208}, "Au4": {"Vzz_1e21_V_per_m2": 25.3, "asymmetry": 0.52, "Vzz_axis": "at 75° to its shortest bond (to Ge)", "isotope": "197Au", "quadrupole_coupling_size_MHz": 334, "highest_NQR_line_MHz": 175}, "Ge1": {"Vzz_1e21_V_per_m2": -6.58, "asymmetry": 0.48, "isotope": "73Ge", "quadrupole_coupling_size_MHz": 31.2, "highest_NQR_line_MHz": 5.1}, "Ge2": {"Vzz_1e21_V_per_m2": 3.51, "asymmetry": 0.94, "isotope": "73Ge", "quadrupole_coupling_size_MHz": 16.6, "highest_NQR_line_MHz": 2.56}}}, "ground_state": {"method": "r²SCAN", "program": "dft", "energy_above_hull_meV_per_atom": 20, "magnetic_order": "none"}, "notes_on_the_results": {"notes": ["At Au1, a coarser mesh of k-points changes the gradient by 8%.", "At Au2, a coarser mesh of k-points changes the gradient by 14%.", "By Löwdin's projections in the DFT code, Au1's d orbitals hold 9.68 electrons, and dxy + dx²−y² − (dxz + dyz)/2 − dz² is +0.02, with z along the axis of Vzz; Au3's d orbitals hold 9.66 electrons, and dxy + dx²−y² − (dxz + dyz)/2 − dz² is −0.05, with z along the axis of Vzz; Au4's d orbitals hold 9.64 electrons, and dxy + dx²−y² − (dxz + dyz)/2 − dz² is −0.06, with z along the axis of Vzz. These counts move charge from anions to cations, so they compare only between sites with like neighbours, and to about 0.03 electron. A positive imbalance makes Vzz more positive, but uneven p orbitals, which aren't counted, often outweigh it.", "The gradient at Au1, Au2, Au3 and Au4 is less sure than the known error says. Those of linear gold(I) were 11 to 38% too small, and those of square-planar gold(III) up to 1.9 mm/s off, most of all where the measured one is near zero.", "At Ca1, Ca2, Ag, Ge1 and Ge2, a coarser mesh of k-points may change the gradient by up to a quarter, or by 0.04 × 10²¹ V/m² where it is small.", "Where the asymmetry is near 1, Vzz's sign and axis say little."]}, "run_times": {"this_property": ["r²SCAN single point with electric field gradients (14 atoms, 675 k-points): 7.2 min on 4 vCPUs (Intel Xeon).", "r²SCAN single point with electric field gradients on a coarser k-mesh as a check (14 atoms, 324 k-points): 3.5 min on 4 vCPUs (Intel Xeon).", "r²SCAN single point (14 atoms, 324 k-points): 29 s on 16 vCPUs (AMD EPYC).", "Together these used 51 vCPU-minutes."]}}